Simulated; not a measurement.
{"formula": "Ni8PtGe2", "space_group": "Immm", "property": "relaxed structure and formation energy", "method": {"name": "r²SCAN", "program": "dft", "known_error": "On magnetic metals in our tests, it missed measured formation enthalpies by 0.08 eV per atom and volumes by 2% on average. Its competing phases and elements may have used any of our builds. Put on one zero, their energies agreed within 0.13 meV per atom in nine of ten, but about one magnetic run in fifty ended in another state."}, "notes": ["A learned potential took the relaxation's first steps, and DFT finished it. No distortion of lower symmetry was looked for, except any that an order of spins or orbitals brings, so the crystal may be unstable against one.", "The values with spin–orbit coupling rest on a further run, with no atom moved and the spins started along c. All the others leave it out.", "The hull is built from a list of measured and predicted phases of these elements, in the same method. Most of those were relaxed by a learned potential and then loosely by DFT, which in a few left the potential's cell as it was.", "In our tests the cohesive energies of 22 transition metals missed by 0.4 eV per atom on average, and a compound carries its elements' errors in proportion.", "The states at the Fermi level are averaged over about 0.1 eV.", "A label such as Ni1 counts that element's sites, in the structure's order.", "The formation energy is relative to ferromagnetic fcc Ni, fcc Pt and diamond Ge.", "Our list of phases has no other structure of this formula, so none was compared."], "caution": "Some of these results are doubtful; see the notes after them.", "structure": {"cell": {"a": 3.658, "b": 6.484, "c": 10.962}, "sites": [["Ni", "4g", 0, 0.2912, 0], ["Ni", "4i", 0, 0, 0.159], ["Ni", "8l", 0, 0.2288, 0.338], ["Pt", "2b", 0, 0.5, 0.5], ["Ge", "4j", 0.5, 0, 0.3176]], "relaxed_in": "r²SCAN", "before_relaxation": {"source": "a calculated one from the Alexandria database", "space_group": "Immm", "cell": {"a": 3.721, "b": 6.518, "c": 11.095}, "sites": [["Ni", "4g", 0, 0.2924, 0], ["Ni", "4i", 0, 0, 0.1578], ["Ni", "8l", 0, 0.2263, 0.339], ["Pt", "2b", 0, 0.5, 0.5], ["Ge", "4j", 0.5, 0, 0.3156]]}}, "values": {"formation_energy_eV_per_atom": -0.126, "energy_above_hull_meV_per_atom": 80, "cohesive_energy_eV_per_atom": 4.73, "band_gap_eV": 0.0, "states_at_fermi_level_per_eV_per_atom": 0.85, "unenhanced_sommerfeld_coefficient_mJ_per_K2_per_mol_of_atoms": 2.0, "density_g_per_cm3": 10.34, "volume_Å3_per_atom": 11.82, "magnetic_order": "ferromagnetic", "kind_of_order_is_decided_in_this_method": false, "net_moment_μB_per_formula_unit": 0.53, "formation_energy_with_spin_orbit_eV_per_atom": -0.129, "band_gap_with_spin_orbit_eV": 0.0, "dimensions_of_bonding": 3, "is_polar": false, "nearest_neighbours_Å": {"Ni–Ge": 2.37, "Ni–Ni": 2.46, "Ni–Pt": 2.5}, "neighbours": {"Ni1": "2 Ge at 2.42 Å, 7 Ni (4 at 2.55, 2 at 2.57 and 1 at 2.71 Å) and 2 Pt at 2.63 Å", "Ni2": "8 Ni (2 at 2.46, 4 at 2.54 and 2 at 2.57 Å), 2 Ge at 2.52 Å and 2 Pt at 2.53 Å [cuboctahedron]", "Ni3": "3 Ge (2 at 2.37 and 1 at 2.45 Å), 8 Ni at 2.46 to 2.97 Å and 1 Pt at 2.50 Å", "Pt": "12 Ni (4 at 2.50, 4 at 2.53 and 4 at 2.63 Å) [cuboctahedron]", "Ge": "10 Ni at 2.37 to 2.52 Å"}, "shortest_distances_of_other_pairs_Å": {"Pt–Ge": 3.48, "Pt–Pt": 3.66, "Ge–Ge": 3.66}, "lowest_mixture_of_other_formulas": [{"formula": "Ni3Ge", "space_group": "Pm-3m", "share_of_atoms": 0.654, "formation_energy_eV_per_atom": -0.244, "structure_is_from": "the Materials Project"}, {"formula": "Ni3Pt", "space_group": "Pm-3m", "share_of_atoms": 0.291, "formation_energy_eV_per_atom": -0.09, "structure_is_from": "the Materials Project"}, {"formula": "NiPtGe", "space_group": "P4/nmm", "share_of_atoms": 0.054, "formation_energy_eV_per_atom": -0.371, "structure_is_by_analogy": true}], "energy_above_that_mixture_meV_per_atom": 80}, "notes_on_the_results": {"notes": ["The magnetic order is undecided, since the lowest states are too close to rank with confidence. DFT often gives a metal weak moments that the real one lacks, so this one's may not be real.", "Its states at the Fermi level have no value with spin–orbit coupling, since the ground state and the further runs with it and without it don't all have the same net moment, which may or may not be the coupling's doing.", "The moments vanish in a run with spin–orbit coupling, so the magnetic order that is given may exist only without it."]}, "run_times": {"relaxation_and_ground_state": ["The learned potential PET-OMat, first guess at the structure, which DFT may not use (11 atoms): 11 s on 4 vCPUs (Intel Xeon).", "r²SCAN single point, 4 runs (11 atoms): from 18 s (324 k-points, light settings) to 2.8 min (324 k-points, spin-polarised, light settings) on 4 vCPUs (Intel Xeon), summing to 4.2 min.", "r²SCAN single point, 14 runs: from 14 s (11 atoms, 800 k-points) to 2.6 min (22 atoms, 200 k-points, spin-polarised, light settings) on 16 vCPUs (Intel Xeon), summing to 14 min.", "r²SCAN relaxation, 2 runs (11 atoms): 15 s (800 k-points, 4 steps) and 44 s (300 k-points, spin-polarised, 5 steps) on 16 vCPUs (Intel Xeon).", "r²SCAN single point with band energies (11 atoms, 800 k-points, bands at 281 k-points, spin-polarised): 53 s on 16 vCPUs (Intel Xeon).", "r²SCAN single point with density of states (11 atoms, 135 k-points, 1,080-point k-mesh for the density of states, spin-polarised): 16 s on 16 vCPUs (Intel Xeon).", "r²SCAN+SOC single point with density of states, 2 runs (11 atoms, 135 k-points, 1,080-point k-mesh for the density of states): 48 s to 1.8 min each on 16 vCPUs (Intel Xeon).", "r²SCAN+SOC single point with density of states (11 atoms, 135 k-points, 1,080-point k-mesh for the density of states): 21 min on 16 vCPUs (Intel Xeon).", "Together these used 11 vCPU-hours."]}}